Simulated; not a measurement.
{"formula": "Sc2Pd2BiSb", "space_group": "Pm", "property": "refractive index and optical absorption", "method": {"name": "r²SCAN with spin–orbit coupling, by independent particles, with the shift that would give HSE06's gap without the coupling, and without excitons, local fields or phonons", "program": "dft", "known_error": "In our tests it missed 15 measured gaps of compounds of Tl, Pb or Bi by 0.4 eV on average, mostly too low, and eight refractive indices were 4% too high."}, "notes": ["Each transition is smeared by 0.1 eV, which limits how well an onset is placed.", "The onsets share the error of HSE06's gap. In our tests on nine compounds of Pd, Pt or Ir without moments, none an oxide, fluoride or chloride, HSE06 missed the measured gap by 0.3 eV on average, either way.", "The remaining notes are on the crystal's structure and ground state.", "The ground state's band edges weren't searched for again with spin–orbit coupling, so its gap with that may be too wide. The ground state's two gaps alone don't show whether spin–orbit coupling has inverted the bands.", "Without spin–orbit coupling, the gap in r²SCAN of a compound of Pb, Bi or Po can be far wider than the real one, as it is in PbTe and Bi₂Te₃."], "caution": "Some of these results are doubtful; see the notes after them.", "values": {"refractive_index_at_long_wavelengths": 4.25, "electronic_permittivity": 18.1, "refractive_index_at_589_nm": 4.43, "refractive_index_at_589_nm_by_polarisation": {"nearly perpendicular to the bc plane": 4.4, "along b": 4.43, "at 5° from c": 4.47}, "birefringence_at_long_wavelengths": 0.007, "birefringence_at_589_nm": 0.062, "abbe_number": null, "onset_of_direct_absorption_at_1_per_μm_eV": 0.95, "onset_above_band_gap_eV": 0.63, "onset_of_direct_absorption_at_10_per_μm_eV": 1.19, "direct_absorption_at_589_nm_per_μm": 38, "efficiency_of_an_ideal_solar_cell_0.5_μm_thick_by_direct_absorption_percent": 4.0}, "structure": {"cell": {"a": 11.093, "b": 4.527, "c": 11.1, "beta": 109.48}, "sites": [["Sc", "1a", 0, 0, 0], ["Sc", "1a", 0.2469, 0, 0.751], ["Sc", "1a", 0.4964, 0, 0.4941], ["Sc", "1a", 0.7498, 0, 0.2487], ["Sc", "1b", 0.1231, 0.5, 0.3705], ["Sc", "1b", 0.3723, 0.5, 0.1233], ["Sc", "1b", 0.626, 0.5, 0.8759], ["Sc", "1b", 0.8717, 0.5, 0.6233], ["Pd", "1a", 0.2441, 0, 0.9992], ["Pd", "1a", 0.4985, 0, 0.7486], ["Pd", "1a", 0.7424, 0, 0.4928], ["Pd", "1a", 0.9993, 0, 0.2441], ["Pd", "1b", 0.1223, 0.5, 0.6289], ["Pd", "1b", 0.3721, 0.5, 0.3668], ["Pd", "1b", 0.6293, 0.5, 0.1289], ["Pd", "1b", 0.8788, 0.5, 0.879], ["Bi", "1a", 0.4985, 0, 0.9997], ["Bi", "1a", 0.7491, 0, 0.7482], ["Bi", "1a", 0.9977, 0, 0.4976], ["Bi", "1b", 0.3723, 0.5, 0.6217], ["Sb", "1a", 0.2481, 0, 0.2478], ["Sb", "1b", 0.1237, 0.5, 0.8748], ["Sb", "1b", 0.6223, 0.5, 0.3727], ["Sb", "1b", 0.8745, 0.5, 0.1242]], "relaxed_in": "r²SCAN", "starting_structure": "a calculated one from the Open Quantum Materials Database"}, "ground_state": {"method": "r²SCAN", "program": "dft", "energy_above_hull_meV_per_atom": 1, "magnetic_order": "none"}, "notes_on_the_results": {"notes": ["Every transition is moved up by 0.11 eV, which without the coupling would make the least direct gap 0.40 eV, as in HSE06. The coupling narrows r²SCAN's least direct gap by 0.07 eV, to 0.21 eV, which the shift makes 0.33 eV. It narrows r²SCAN's band gap by 0.08 eV, and the same change turns the 0.39 eV in HSE06 into 0.31 eV.", "Direct absorption that is under 1 per μm, but can still matter in a thick piece, begins at the least direct gap of 0.33 eV.", "The polarisations' onsets lie close together: their spread, from where one reaches 1 per μm to where all do, is 0.02 eV.", "Up to 7 eV, the mean ε₂, smoothed by 0.1 eV, has peaks of 20 at 2.7 eV, 11 at 5.4 eV and 8.8 at 6.4 eV.", "Light of 589 nm lies above the direct gap, so the index there is the real part of a complex one, which we haven't tested and which can change fast with the wavelength. The mean index doesn't rise from 656 nm to 486, where it is 4.46 and 4.15, so it has no Abbe number.", "Sunlight (AM1.5G) offers 68.8 mA/cm² above the band gap of 0.31 eV, of which a film 500 nm thick on a mirror, with no reflection at its front, absorbs 51.9. With only the radiative loss of a perfect absorber with that gap, a film's efficiency would be 4.0%.", "Without the coupling, by the same functional and shift, absorption would reach 1 per μm at 1.04 eV, which is 0.65 eV above its band gap of 0.39 eV; at 589 nm the absorption would be 38 per μm and the index 4.50; a film's efficiency would be 6.4%.", "The coupling could be strong enough here to have inverted the bands, which this crystal's symmetry wouldn't show. If it has, this isn't an ordinary insulator's spectrum."]}, "run_times": {"this_property": ["r²SCAN single point (24 atoms, 16 k-points): 32 s on 4 vCPUs (AMD EPYC).", "HSE06 single point with band energies, 3 runs (24 atoms, 48 k-points): from 78 s (bands at 5 k-points) to 97 s (bands at 4 k-points) on 32 vCPUs, summing to 4.4 min.", "r²SCAN+SOC single point with band energies (24 atoms, 36 k-points, with a search for the band edges over many further k-points): 64 s on 16 vCPUs (AMD EPYC).", "r²SCAN+SOC ground state and band symmetries (24 atoms, 96 k-points): 14 min on 16 vCPUs (AMD EPYC).", "r²SCAN+SOC single point with independent-particle optics (24 atoms, 48 k-points, 384-point k-mesh for the optics, 710 bands): 28 min on 16 vCPUs (Intel Xeon).", "r²SCAN single point with independent-particle optics, 2 runs (24 atoms, 355 bands): 2.3 min (72 k-points, 36-point k-mesh for the optics, k·p interpolation between the k-points) and 3.7 min (48 k-points, 384-point k-mesh for the optics) on 16 vCPUs (AMD EPYC).", "Together these used 15 vCPU-hours."]}}